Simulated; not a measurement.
{"formula": "LiTcF5", "space_group": "C2/c", "property": "Bader charges", "method": {"name": "r²SCAN, with Bader's analysis of the density", "program": "our DFT code", "known_error": "In our tests on over 100 crystals, our DFT code's and VASP's mean charges of an element differed by 0.01 e in the median, and by about 0.3 e at most, in perchlorates, where our DFT code's match a calculation with all the electrons."}, "notes": ["A Bader charge is not an oxidation state: in a salt it's usually smaller, and in an alloy it also counts how the atoms share the space.", "Our own script averages the atoms' charges, and gives any maximum of the density on a bond between two like atoms of a non-metal or metalloid to those atoms.", "The remaining notes are on the crystal's structure and ground state.", "r²SCAN can choose the wrong magnetic order, or give one to a crystal that really has none."], "caution": "The crystal's structure or ground state is in some doubt; see the notes after the results.", "structure": {"cell": {"a": 8.094, "b": 7.029, "c": 7.651, "beta": 118.65}, "sites": [["Li", "4e", 0, 0.4291, 0.25], ["Tc", "4a", 0, 0, 0], ["F", "4e", 0, 0.9214, 0.25], ["F", "8f", 0.0394, 0.2604, 0.4555], ["F", "8f", 0.2338, 0.4559, 0.8533]], "relaxed_in": "r²SCAN", "starting_structure": "a calculated one from the Alexandria database"}, "values": {"mean_charges_e": {"Li": 0.92, "Tc": 2.45, "F": -0.68}, "mean_basin_volumes_Å3": {"Li": 3.1, "Tc": 10.5, "F": 16.3}}, "ground_state": {"method": "r²SCAN", "program": "our DFT code", "energy_above_hull_meV_per_atom": 19, "magnetic_order": "antiferromagnetic"}, "notes_on_the_results": {"notes": ["The remaining notes are on the crystal's structure and ground state.", "Without a U, the gap in r²SCAN of a compound with moments on an open d shell can be several times too narrow."]}, "run_times": {"this_property": ["Our DFT code, r²SCAN single point with Bader charges (14 atoms, 243 k-points, spin-polarised): 43 s on 16 vCPUs (Intel Xeon)."]}}